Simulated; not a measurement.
{"formula": "MnFe3", "space_group": "Pm-3n", "property": "Bader charges", "method": {"name": "r²SCAN, with Bader's analysis of the density", "program": "our DFT code", "known_error": "In our tests on over 100 crystals, our DFT code's and VASP's mean charges of an element differed by 0.01 e in the median, and by about 0.3 e at most, in perchlorates, where our DFT code's match a calculation with all the electrons."}, "notes": ["A Bader charge is not an oxidation state: in a salt it's usually smaller, and in an alloy it also counts how the atoms share the space.", "Our own script averages the atoms' charges, and gives any maximum of the density on a bond between two like atoms of a non-metal or metalloid to those atoms.", "Electrons between the atoms, as in an electride, count as an atom's unless the density has a maximum there.", "The remaining notes are on the crystal's structure and ground state.", "r²SCAN puts the magnetic metals Cr, Fe and Co too low in energy beside many of their compounds, so one that has been made can seem unstable, most of all where that element is among its competing phases.", "r²SCAN can give a metal moments that are too large, or that the real one lacks, and can choose the wrong order."], "caution": "The crystal's structure or ground state is in some doubt; see the notes after the results.", "values": {"mean_charges_e": {"Mn": 0.19, "Fe": -0.06}, "mean_basin_volumes_Å3": {"Mn": 11.9, "Fe": 12.3}}, "structure": {"cell": {"a": 4.605}, "sites": [["Mn", "2a", 0, 0, 0], ["Fe", "6c", 0.25, 0, 0.5]], "relaxed_in": "r²SCAN", "starting_structure": "a calculated one from the Alexandria database"}, "ground_state": {"method": "r²SCAN", "program": "our DFT code", "energy_above_hull_meV_per_atom": 123, "magnetic_order": "ferrimagnetic"}, "notes_on_the_results": {"notes": ["The remaining notes are on the crystal's structure and ground state.", "Another structure of this formula, one from the Materials Project in space group P4/mmm, lies 43 meV per atom below the crystal."]}, "run_times": {"this_property": ["Our DFT code, r²SCAN single point with Bader charges (8 atoms, 11×11×11 k-mesh, spin-polarised): 98 s on 4 vCPUs (Intel Xeon)."]}}